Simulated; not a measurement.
{"formula": "AuSn6Se3S2", "space_group": "C2/m", "property": "relaxed structure and formation energy", "method": {"name": "r²SCAN+rVV10", "program": "dft"}, "notes": ["A learned potential took the relaxation's first steps, and DFT finished it. No distortion of lower symmetry was looked for, except any that an order of spins or orbitals brings, so the crystal may be unstable against one.", "The values with spin–orbit coupling rest on a further run, with no atom moved. All the others leave it out.", "The hull is built from a list of measured and predicted phases of these elements, in the same method. Most of those were relaxed by a learned potential and then loosely by DFT, which in a few left the potential's cell as it was.", "In our tests the cohesive energies of 22 transition metals missed by 0.4 eV per atom on average, and a compound carries its elements' errors in proportion.", "The states at the Fermi level are averaged over about 0.1 eV.", "A label such as Sn1 counts that element's sites, in the structure's order.", "The formation energy is relative to fcc Au, grey Sn, trigonal Se and orthorhombic S₈.", "Our list of phases has no other structure of this formula, so none was compared."], "structure": {"cell": {"a": 7.126, "b": 12.352, "c": 7.112, "beta": 108.93}, "sites": [["Au", "2a", 0, 0, 0], ["Sn", "4i", 0.244, 0, 0.7605], ["Sn", "8j", 0.2394, 0.1628, 0.2321], ["Se", "2d", 0, 0.5, 0.5], ["Se", "4h", 0, 0.1747, 0.5], ["S", "4g", 0, 0.3358, 0]], "relaxed_in": "r²SCAN+rVV10", "before_relaxation": {"source": "a calculated one from the Alexandria database", "space_group": "C2/m", "cell": {"a": 7.237, "b": 12.561, "c": 7.183, "beta": 109.14}, "sites": [["Au", "2a", 0, 0, 0], ["Sn", "4i", 0.2482, 0, 0.7607], ["Sn", "8j", 0.2423, 0.1645, 0.2324], ["Se", "2d", 0, 0.5, 0.5], ["Se", "4h", 0, 0.1728, 0.5], ["S", "4g", 0, 0.3351, 0]]}}, "values": {"formation_energy_eV_per_atom": -0.356, "energy_above_hull_meV_per_atom": 79, "cohesive_energy_eV_per_atom": 3.6, "band_gap_eV": 0.0, "states_at_fermi_level_per_eV_per_atom": 0.29, "unenhanced_sommerfeld_coefficient_mJ_per_K2_per_mol_of_atoms": 0.67, "density_g_per_cm3": 6.79, "volume_Å3_per_atom": 24.67, "magnetic_order": "none", "formation_energy_with_spin_orbit_eV_per_atom": -0.35, "band_gap_with_spin_orbit_eV": 0.0, "states_at_fermi_level_with_spin_orbit_per_eV_per_atom": 0.29, "dimensions_of_bonding": 3, "is_polar": false, "nearest_neighbours_Å": {"Au–Sn": 2.8, "Sn–S": 2.86, "Sn–Se": 2.94}, "neighbours": {"Au": "6 Sn at 2.80 Å [octahedron]", "Sn1": "1 Au at 2.80 Å, 2 S at 2.89 Å and 3 Se (1 at 2.99 and 2 at 3.00 Å)", "Sn2": "1 Au at 2.80 Å, 2 S at 2.86 and 2.89 Å and 3 Se (1 at 2.94 and 2 at 2.97 Å)", "Se1": "6 Sn (4 at 2.97 and 2 at 2.99 Å)", "Se2": "6 Sn (2 at 2.94, 2 at 2.97 and 2 at 3.00 Å)", "S": "6 Sn (2 at 2.86 and 4 at 2.89 Å)"}, "shortest_distances_of_other_pairs_Å": {"Sn–Sn": 3.9}, "lowest_mixture_of_other_formulas": [{"formula": "SnSe", "space_group": "Pnma", "share_of_atoms": 0.5, "formation_energy_eV_per_atom": -0.478, "structure_is_from": "the Materials Project"}, {"formula": "SnS", "space_group": "Pnma", "share_of_atoms": 0.333, "formation_energy_eV_per_atom": -0.522, "structure_is_from": "the Materials Project"}, {"formula": "AuSn", "space_group": "P6_3/mmc", "share_of_atoms": 0.167, "formation_energy_eV_per_atom": -0.135, "structure_is_from": "the Materials Project"}], "energy_above_that_mixture_meV_per_atom": 79}, "notes_on_the_results": {"notes": ["Through its 3 Se and 2 S, each Sn shares edges with 8 Sn, and corners with 9 Sn (Sn–S/Se–Sn 85 to 180°). That count leaves out Au.", "No lower state came from starting with parallel spins."], "on_the_method": {"known_error": "On compounds with a large volume per atom in our tests, it missed measured formation enthalpies by 0.06 eV per atom and volumes by 1.7% on average. Its competing phases and elements may have used any of our builds. Put on one zero, their energies agreed within 0.13 meV per atom in nine of ten, but about one magnetic run in fifty ended in another state."}}, "run_times": {"relaxation_and_ground_state": ["The learned potential PET-MAD, first guess at the structure, which DFT may not use (12 atoms): 11 s on 4 vCPUs (Intel Xeon).", "r²SCAN+rVV10 single point (12 atoms, 32 k-points, spin-polarised): 16 s on 4 vCPUs (Intel Xeon).", "r²SCAN+rVV10 single point, 4 runs (12 atoms): from 6 s (5×5×5 k-mesh, light settings) to 14 s (288 k-points) on 16 vCPUs, summing to 44 s.", "r²SCAN+rVV10 relaxation (12 atoms, 135 k-points, 7 steps): 17 s on 16 vCPUs (AMD EPYC).", "r²SCAN+rVV10 single point with band energies (12 atoms, 180 k-points, bands at 241 k-points): 25 s on 16 vCPUs (Intel Xeon).", "r²SCAN+rVV10 single point with density of states (12 atoms, 4×4×4 k-mesh, 8×8×8 k-mesh for the density of states): 24 s on 16 vCPUs (Intel Xeon).", "r²SCAN+rVV10+SOC single point with density of states (12 atoms, 4×4×4 k-mesh, 8×8×8 k-mesh for the density of states): 45 s on 16 vCPUs (Intel Xeon).", "Together these used 43 vCPU-minutes."]}}